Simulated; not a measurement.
{"property": "local vibrational modes of a defect", "host": "germanium", "formula": "Ge", "defect": "Al on a site of Ge paired with an interstitial F", "symbol": "Al_Ge–F_i", "charge": "0", "space_group_of_the_host": "Fd-3m", "series": ["Local modes of an interstitial F paired with another defect, in germanium", "Local modes of Al_Ge–F_i in germanium, by charge", "Local modes of Al_Ge–F_i(0) across hosts"], "method": "Every value is calculated by DFT, and not measured, in the plane-wave PAW program VASP 6.6.1, and is in the meta-GGA r²SCAN unless it's under another method's name. The cell has 64 sites, on the measured lattice (at 298 K, doi:10.1107/S0021889875010965), with a shifted 2×2×2 k-mesh, a cutoff of 500 eV and the PAW files Al, F_GW_new and Ge_d. Each run began with a rough one in PBEsol. The form and spin that it starts from were the lowest at this charge in HSE06, in a search of many sites, shapes and spins in our DFT code, on an earlier build, in which this charge is stable for some Fermi levels. That leaves out states whose carrier spreads into the host's bands. Such a search misses a lower form in about 4% of cases. r²SCAN relaxed that start, and moved each light atom (F#2 and Al#1) by ±0.02 Å along three axes. The other force constants began as the perfect supercell's in r²SCAN, with guessed springs for new bonds. Those that a local mode needs were then calculated, by further moves along it, until at least 95% of it lay along calculated moves. That analysis is by our own code. To compare methods, r²SCAN, the screened hybrid HSE06 and the GGAs PBEsol and RPBE were each set to relax the defect in a cell of 64 sites with one k-point, and to move it there along the highest of those modes, up to three (only the highest of a degenerate set), allowing for a small change in their shape. All keep that one lattice. Each method's own would change its values. There is no dispersion term, spin–orbit coupling, temperature or zero-point expansion of the lattice.", "lab_check": "For modes of heavier atoms, r²SCAN passed a check against 45 measured lines in semiconductors, with none in an oxide. It found no mode for one. Its harmonic values of the rest were 2.0% off on average and 9% at worst, and its changes between defects in one host were 8% off, with the right sign in 269 of the 270 that were over 3%. HSE06 was about 2% off, and PBEsol and RPBE 3 to 4% too low. Over both H and heavier atoms, 45 isotope shifts were 4.6% off. Most of the measured lines were read in abstracts, reviews and tables, and no mode in a gap of the host's bands was among them.", "known_error": "No larger cell was tried in this host. In silicon, a cell of this size with this k-mesh mostly gave wavenumbers up to 3% lower than one of 216 sites, and another structure for H beside Pt or Ag. Harder PAW files at 950 eV changed 115 defects' modes by 0.5% on average and 7% at most. Moving every atom changed three defects' by at most 0.2%. A mode near a band's edge can count as local in one cell and not in another, and one can be missed if it's weakly localised, above all in a gap, or if it lies mostly on a displaced neighbour. Under 1,000 cm⁻¹ HSE06's values, which come from its forces, are now and then rough. ", "definitions": "A local mode here lies outside the perfect crystal's phonon bands (over 1% above their top, or in a gap and 2.5% clear of them), and has at least 30% of its kinetic energy on the light atoms and their neighbours. The defect's other atoms may have modes of their own, which are given apart, and only where they were calculated and lie over 2% above the bands. The point group is that of the atoms within about 3 Å of the defect, to 0.05 Å. Modes that it makes degenerate are given as one, at their mean, since the cell's shape and its k-points can split them, and can lower the point group too. Wavenumbers are harmonic unless they're called anharmonic, and are for each element's commonest isotope. Whether a mode shows in infrared absorption or Raman scattering isn't calculated. A light atom's force constants and own wavenumbers are with every other atom held, along its three principal axes, and aren't lines of a spectrum. Its quartiles are those of the wavenumbers among which its kinetic energy along that axis is shared once all atoms move. Inside the host's bands these are rough, since they rest mostly on the perfect crystal's force constants, and are no sharp lines. A small v is a vacancy.", "notes": ["A light atom's bond is 0.9% off that of the search, whose cell had 216 sites, so this cell may be too small for it."], "structure_in_r²SCAN": {"shape": "One Al lies 0.42 Å from a 4-fold site of Ge, with 1 F at 1.75 Å and 3 Ge at 2.41 Å. One F lies between the sites, with 1 Al at 1.75 Å and 1 Ge at 1.91 Å. Those two atoms are 1.75 Å apart.", "point_group": "C1, but within 0.15 Å of Cs", "atoms_Å": {"Al#1": "0.000 0.000 0.000", "F#2": "-1.373 -0.793 -0.741", "Ge#3": "-1.995 -2.043 -2.044", "Ge#4": "1.237 1.164 -1.706", "Ge#5": "1.249 -1.696 1.167", "Ge#6": "-1.560 1.303 1.296"}, "largest_force_left_eV/Å": 0.004}, "electrons_in_r²SCAN": {"net_spin_μB": 0, "least_gap_within_one_spin_at_the_k_point_eV": 0.72, "energies_of_other_net_spins_above_it_unrelaxed_with_64_sites_and_one_k_point_eV": {"2 μB": 0.89}}, "top_of_the_host's_phonon_bands_in_r²SCAN": "297 cm⁻¹, from the force constants of a perfect cell of 216 sites.", "local_modes": [{"r²SCAN_wavenumber_cm⁻¹": 643, "degeneracy": 1, "lies": "117% above the host's phonon bands", "motion": "It's shared by Al#1 and F#2.", "shares_of_its_kinetic_energy": {"F#2": 0.73, "Al#1": 0.26}, "moves_for_a_longest_of_1": {"Al#1": "0.42 0.21 0.19", "F#2": "-0.67 -0.53 -0.51"}, "changes_of_bonds_with_those_moves": {"Al#1–F#2": 1.49, "F#2–Ge#3": -0.96, "Al#1–Ge#4": -0.19, "Al#1–Ge#5": -0.17}, "direction_of_F#2's_move": "7° from a ⟨111⟩ direction", "by_method_with_64_sites_and_one_k_point_cm⁻¹": {"r²SCAN": 644, "HSE06": 636, "PBEsol": 595, "RPBE": 590}, "methods'_range_as_%_of_their_mean": 8.7}, {"r²SCAN_wavenumber_cm⁻¹": 409, "degeneracy": 1, "lies": "38% above the host's phonon bands", "motion": "Al#1 moves to and fro between Ge#4 and Ge#6, lengthening one distance as it shortens the other: an asymmetric stretch.", "shares_of_its_kinetic_energy": {"Al#1": 0.71, "Ge#6": 0.1, "F#2": 0.07, "Ge#4": 0.04, "Ge#5": 0.04, "Ge#3": 0.03}, "moves_for_a_longest_of_1": {"Al#1": "0.87 -0.33 -0.38", "F#2": "0.05 0.26 0.28", "Ge#3": "-0.03 -0.07 -0.08", "Ge#4": "-0.08 -0.06 0.11", "Ge#5": "-0.08 0.10 -0.05", "Ge#6": "-0.16 0.12 0.12"}, "changes_of_bonds_with_those_moves": {"F#2–Ge#3": 0.49, "Al#1–Ge#4": -0.7, "Al#1–Ge#5": -0.63, "Al#1–Ge#6": 1.17}, "direction_of_Al#1's_move": "25° from a ⟨111⟩ direction", "by_method_with_64_sites_and_one_k_point_cm⁻¹": {"r²SCAN": 411, "HSE06": 412, "PBEsol": 396, "RPBE": 407}, "methods'_range_as_%_of_their_mean": 4.0}, {"r²SCAN_wavenumber_cm⁻¹": 404, "degeneracy": 1, "lies": "36% above the host's phonon bands", "motion": "Al#1 moves to and fro between Ge#4 and Ge#5, lengthening one distance as it shortens the other: an asymmetric stretch.", "shares_of_its_kinetic_energy": {"Al#1": 0.77, "Ge#5": 0.12, "Ge#4": 0.11}, "moves_for_a_longest_of_1": {"Al#1": "-0.03 0.73 -0.69", "Ge#4": "-0.10 -0.11 0.17", "Ge#5": "0.11 -0.18 0.11"}, "changes_of_bonds_with_those_moves": {"Al#1–Ge#4": -1.05, "Al#1–Ge#5": 1.09}, "direction_of_Al#1's_move": "2° from a ⟨110⟩ direction", "by_method_with_64_sites_and_one_k_point_cm⁻¹": {"r²SCAN": 398, "HSE06": 401, "PBEsol": 385, "RPBE": 395}, "methods'_range_as_%_of_their_mean": 4.1}, {"r²SCAN_wavenumber_cm⁻¹": 363, "degeneracy": 1, "lies": "22% above the host's phonon bands", "shares_of_its_kinetic_energy": {"Al#1": 0.5, "F#2": 0.23, "Ge#3": 0.18, "Ge#6": 0.07}, "moves_for_a_longest_of_1": {"Al#1": "0.33 0.65 0.69", "F#2": "-0.14 0.54 0.59", "Ge#3": "-0.09 -0.24 -0.25", "Ge#6": "0.10 -0.15 -0.15"}, "changes_of_bonds_with_those_moves": {"Al#1–F#2": 0.46, "F#2–Ge#3": 1.07, "Al#1–Ge#6": -0.73}, "direction_of_Al#1's_move": "16° from a ⟨111⟩ direction"}], "light_atoms_in_r²SCAN": [{"atom": "F#2", "neighbours_Å": {"Al#1": 1.75, "Ge#3": 1.91}, "angle_between_them_°": 147, "principal_axes": [{"axis": "-0.63 -0.55 -0.55", "force_constant_eV/Å²": 22.6, "own_wavenumber_cm⁻¹": 569, "quartiles_cm⁻¹": [410, 640, 640]}, {"axis": "-0.78 0.39 0.49", "force_constant_eV/Å²": 2.74, "own_wavenumber_cm⁻¹": 198, "quartiles_cm⁻¹": [130, 140, 170]}, {"axis": "0.06 -0.73 0.68", "force_constant_eV/Å²": 0.76, "own_wavenumber_cm⁻¹": 105, "quartiles_cm⁻¹": [30, 110, 120]}]}, {"atom": "Al#1", "neighbours_Å": {"F#2": 1.75, "Ge#4": 2.408, "Ge#5": 2.408, "Ge#6": 2.41}, "principal_axes": [{"axis": "-0.93 -0.28 -0.23", "force_constant_eV/Å²": 18.2, "own_wavenumber_cm⁻¹": 428, "quartiles_cm⁻¹": [270, 410, 640]}, {"axis": "0.07 -0.76 0.65", "force_constant_eV/Å²": 12.9, "own_wavenumber_cm⁻¹": 361, "quartiles_cm⁻¹": [400, 400, 400]}, {"axis": "-0.35 0.59 0.72", "force_constant_eV/Å²": 12.2, "own_wavenumber_cm⁻¹": 350, "quartiles_cm⁻¹": [250, 360, 410]}]}], "bonds_by_method_with_64_sites_and_one_k_point_Å": {"Al#1–F#2": {"r²SCAN": 1.749, "HSE06": 1.752, "PBEsol": 1.768, "RPBE": 1.774}}, "host_crystal": {"primitive_cell_Å": ["0.0000 2.8289 -2.8289", "-2.8285 -2.8288 0.0000", "0.0000 2.8289 2.8289"], "supercell_matrices": {"64 sites": [[2, 4, 2], [2, 0, 2], [2, 0, -2]]}}, "run_times": ["r²SCAN relaxation, force constants and local modes, in VASP, in the small cell, on a 2×2×2 k-mesh (65 atoms): 6,930 s on 32 vCPUs (AMD EPYC).", "r²SCAN relaxation and displacements, in VASP, in the small cell (65 atoms): 3,748 s on 16 vCPUs (AMD EPYC).", "HSE06 relaxation and displacements, in VASP, in the small cell (65 atoms): 7,758 s on 32 vCPUs (AMD EPYC).", "PBEsol relaxation and displacements, in VASP, in the small cell (65 atoms): 1,461 s on 16 vCPUs (AMD EPYC).", "RPBE relaxation and displacements, in VASP, in the small cell (65 atoms): 1,471 s on 16 vCPUs (AMD EPYC).", "r²SCAN single point at another spin, in VASP, in the small cell (65 atoms): 249 s on 32 vCPUs (AMD EPYC)."]}